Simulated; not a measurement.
{"formula": "Nb14RhSn", "space_group": "Cmmm", "property": "Bader charges", "method": {"name": "r²SCAN, with Bader's analysis of the density", "program": "our DFT code", "known_error": "In our tests on over 100 crystals, our DFT code's and VASP's mean charges of an element differed by 0.01 e in the median, and by about 0.3 e at most, in perchlorates, where our DFT code's match a calculation with all the electrons."}, "notes": ["Sites are numbered by element in the order of the structure's list, and are given only where an element's atoms differ by 0.05 e or more.", "A Bader charge is not an oxidation state: in a salt it's usually smaller, and in an alloy it also counts how the atoms share the space.", "Our own script averages the atoms' charges, and gives any maximum of the density on a bond between two like atoms of a non-metal or metalloid to those atoms.", "Electrons between the atoms, as in an electride, count as an atom's unless the density has a maximum there.", "The values leave out spin–orbit coupling."], "values": {"mean_charges_e": {"Nb": 0.16, "Rh": -1.38, "Sn": -0.87}, "charges_of_unlike_sites_e": {"Nb1": 0.03, "Nb2": -0.06, "Nb3": 0.09, "Nb4": 0.41, "Nb5": 0.09, "Nb6": 0.23}, "mean_basin_volumes_Å3": {"Nb": 17.5, "Rh": 20.6, "Sn": 21.6}}, "structure": {"cell": {"a": 6.783, "b": 9.243, "c": 9.142}, "sites": [["Nb", "2a", 0, 0, 0], ["Nb", "2b", 0.5, 0, 0], ["Nb", "4e", 0.25, 0.25, 0], ["Nb", "4f", 0.25, 0.25, 0.5], ["Nb", "8n", 0, 0.2448, 0.2558], ["Nb", "8o", 0.263, 0, 0.2491], ["Rh", "2c", 0.5, 0, 0.5], ["Sn", "2d", 0, 0, 0.5]], "relaxed_in": "r²SCAN", "starting_structure": "a calculated one from the Alexandria database"}, "ground_state": {"method": "r²SCAN", "program": "our DFT code", "energy_above_hull_meV_per_atom": 51, "magnetic_order": "none"}, "run_times": {"this_property": ["Our DFT code, r²SCAN single point with Bader charges (16 atoms, 768 k-points): 27 s on 16 vCPUs (AMD EPYC)."]}}